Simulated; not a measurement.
{"material": "amorphous SiO₂/largely crystalline HfO₂ with an oxide layer of 50% Bi and 50% Zr", "family": "dipole layers between amorphous silica and largely crystalline hafnia", "design": {"dopant": "Bi", "codopant": "Zr", "share": 50}, "added_cations_1e14_per_cm2": {"Bi": 3.63, "Zr": 3.63}, "method": "Learned potentials made this structure. NEP89 quenched the two films, and PET-MAD relaxed them, and then, with every mass set to 25 u, melted the middle of the stack at 5000 K, held it at 3200 K for 4.5 ps, cooled it to 1400 K in 9 ps and then to 100 K, and relaxed it. r²SCAN at 500 eV (PAW, Γ point, dipole correction) then relaxed it for up to 12 steps, towards 0.12 eV/Å. Atoms tagged 0 stayed where the potentials put them, and those tagged 2 moved as one body. The undoped stacks' and crystalline oxides' values were calculated beforehand in the DFT code, with the same PAW files. A threshold shift is the vacuum step of a blank, which is the same stack with a layer of HfO₂, less this stack's.", "check_against_measurements": "This method missed its check: for six elements, differences between mean shifts were 0.32 V off, where 0.25 was allowed and predicting no change gives 0.44. That supports a large change's direction, and not its size. The other quantities are unchecked. No measured shift was compared for Bi. No measured shift was compared for Zr.", "limits": "There is no silicon channel, gate metal or fixed charge, and the layer was put at the interface by hand. The potentials have no explicit long-range electrostatics. PET-MAD's energies favour large dipoles more than r²SCAN's do, so it probably exaggerates differences between layers. The slab's free faces can set its gap. The melt's height is fixed by an assumed volume for each oxide, which the added thickness mostly repeats.", "note": "This is one small glass. Its step scatters from glass to glass by 0.6 to 1.2 V, depending on the layer, so only the mean of many is a prediction. A state's shares are as the DFT code divides it among the atoms, and another division would give other shares.", "zero_of_the_shifts": "The blank only adds HfO₂ to HfO₂, which should shift nothing, yet its vacuum step lies 0.26 ± 0.05 V from that of the stack with no layer, for an unknown cause. So the zero of these shifts is unsure by about that much, and those from the blank were mostly more negative than the measured ones.", "threshold_shift_of_all_cells_V": {"mean": -0.333, "standard_error": 0.068, "cells": 127, "mean_from_the_stack_with_no_layer": -0.069}, "r2SCAN": {"vacuum_step_hafnia_less_silica_eV": -2.14, "slab_gap_eV": 3.666, "highest_filled_state_shares": {"O": 0.79, "Si": 0.02, "Hf": 0.01, "Zr": 0.02, "Bi": 0.17}, "lowest_empty_state_shares": {"O": 0.4, "Si": 0.01, "Hf": 0.11, "Zr": 0.08, "Bi": 0.4}, "threshold_shift_V": 1.124, "largest_force_left_eV_per_angstrom": 0.047, "dopants": {"Bi": {"effective_coordination_number": 3.57, "oxygen_bond_angstrom": 2.184, "share_of_its_oxygens_on_Si": 0.5, "share_of_its_oxygens_on_Hf": 0.29}, "Zr": {"effective_coordination_number": 5.58, "oxygen_bond_angstrom": 2.106, "share_of_its_oxygens_on_Si": 0.33, "share_of_its_oxygens_on_Hf": 0.52}}, "Si_O_Si_bridges": 42, "oxygens_on_one_Si": 12, "O_O_bonds": 0}, "structure_from_the_learned_potentials": {"cell_angstrom": [10.5, 10.5, 30.0], "elements": "O Si O O O Si Si Si Si O O Si O O O O Si O O O O O O Si O Si O O O O O Si O O O O Si O O Si O O Si O Si Si O O O Si Si Si Si O Si Si O Si O O O Si Si O O O O O O O O O O Hf O O O Hf Hf Hf O O O Hf O O O O Hf Hf Hf Hf O Hf Hf O O O O O Hf Hf O O O Hf Hf Hf O O O O O O O Hf O O O O O O O Hf O O Hf Hf Hf O O Hf O O O O Hf O O O O O O Hf O O Zr O Bi Zr O Bi O O Bi O Zr O Zr O O Bi O O O O", "tags": "1001110111111100000110001101011101111010101110000101000111010000011100012222111221212111111121221122212122212222111211122112121221112211221122121111111111111111111111", "positions_angstrom": [[6.748, 9.345, 11.805], [4.524, 10.298, 6.08], [1.972, 4.996, 6.626], [3.574, 0.151, 10.086], [2.031, 5.168, 11.248], [5.74, 2.509, 15.877], [3.104, 3.962, 7.196], [8.987, 4.875, 10.316], [5.72, 8.292, 11.12], [0.775, 8.336, 10.638], [7.653, 4.572, 11.203], [0.694, 8.898, 12.173], [3.774, 1.283, 12.323], [6.058, 1.095, 10.815], [4.598, 0.019, 7.718], [3.506, 0.895, 5.417], [0.924, 6.164, 7.091], [7.426, 4.479, 6.473], [9.435, 8.549, 8.79], [1.581, 2.419, 11.632], [8.475, 0.149, 10.064], [1.912, 10.171, 7.021], [0.801, 6.593, 8.66], [9.848, 1.529, 6.424], [10.138, 4.008, 11.054], [5.121, 5.025, 14.439], [3.828, 8.836, 5.856], [7.978, 0.998, 12.598], [4.62, 3.964, 6.529], [5.883, 7.398, 17.434], [4.951, 4.98, 10.89], [10.351, 7.491, 9.626], [3.237, 8.404, 8.374], [5.74, 4.178, 15.756], [0.96, 4.183, 13.419], [4.296, 8.045, 11.828], [2.15, 1.232, 12.605], [7.57, 10.186, 7.673], [5.094, 9.875, 16.172], [2.565, 8.672, 6.9], [1.463, 7.81, 13.125], [9.697, 3.078, 6.831], [8.004, 1.108, 14.223], [6.596, 6.926, 11.124], [6.351, 5.428, 11.604], [2.15, 1.126, 6.3], [9.974, 0.565, 7.737], [9.91, 5.659, 6.707], [6.497, 2.114, 7.06], [4.646, 4.13, 9.546], [7.138, 0.727, 6.49], [7.376, 0.248, 11.293], [8.919, 4.444, 7.179], [8.658, 4.427, 8.797], [4.135, 9.626, 9.003], [4.456, 1.298, 10.852], [5.432, 8.855, 9.618], [1.108, 3.964, 11.766], [6.092, 4.233, 8.675], [2.027, 9.99, 17.111], [2.488, 2.455, 7.196], [8.942, 10.105, 8.555], [6.124, 3.7, 7.132], [1.508, 7.546, 6.417], [8.492, 1.073, 5.645], [9.315, 1.954, 14.664], [1.468, 10.327, 12.221], [9.374, 6.443, 10.384], [3.309, 4.565, 8.661], [6.03, 0.002, 5.544], [0.724, 1.404, 5.567], [4.25, 2.651, 10.012], [3.611, 2.771, 22.765], [5.361, 3.888, 23.047], [0.115, 5.298, 22.565], [5.355, 5.259, 24.516], [7.023, 9.568, 18.926], [7.25, 0.251, 20.526], [6.935, 5.378, 20.439], [7.114, 1.305, 24.156], [7.112, 0.048, 22.574], [5.603, 1.431, 20.41], [1.86, 0.009, 24.528], [3.75, 0.462, 17.034], [7.109, 8.022, 22.757], [5.321, 9.416, 20.978], [2.055, 9.411, 20.8], [1.893, 1.577, 14.169], [2.03, 8.391, 18.792], [3.659, 0.247, 20.507], [0.136, 5.349, 20.332], [1.893, 2.757, 19.104], [3.6, 5.299, 22.565], [5.271, 2.961, 19.129], [8.865, 3.887, 23.049], [8.858, 5.262, 24.517], [2.085, 2.139, 16.955], [5.369, 4.041, 20.929], [8.867, 0.009, 24.526], [5.362, 0.01, 24.529], [5.359, 9.14, 23.056], [3.453, 5.596, 20.428], [3.608, 0.047, 22.573], [3.758, 6.893, 18.713], [0.114, 2.772, 22.767], [3.605, 6.55, 24.15], [1.862, 3.889, 23.053], [0.074, 0.312, 20.422], [0.113, 0.05, 22.568], [0.108, 8.024, 22.76], [5.365, 2.452, 24.576], [1.854, 7.702, 24.58], [0.163, 9.319, 18.998], [5.193, 6.621, 20.75], [3.68, 1.592, 18.833], [3.613, 1.302, 24.156], [8.794, 4.551, 20.812], [1.862, 4.137, 20.884], [6.154, 4.772, 18.575], [1.864, 2.452, 24.583], [5.36, 7.7, 24.578], [3.604, 4.173, 18.89], [3.884, 9.508, 18.824], [7.107, 6.552, 24.145], [2.706, 4.993, 16.488], [7.104, 5.298, 22.561], [5.516, 8.104, 19.354], [8.86, 9.14, 23.053], [0.114, 1.301, 24.157], [7.944, 10.224, 15.045], [1.755, 6.715, 20.244], [8.872, 8.285, 18.94], [7.116, 2.773, 22.762], [8.855, 7.702, 24.577], [8.846, 1.355, 20.446], [0.616, 4.286, 18.667], [1.858, 9.14, 23.053], [3.607, 8.023, 22.766], [1.892, 1.444, 20.664], [4.787, 6.386, 15.24], [1.858, 5.26, 24.527], [8.863, 2.452, 24.583], [8.9, 9.314, 20.896], [0.108, 6.554, 24.15], [0.402, 3.703, 15.893], [8.564, 8.552, 17.036], [0.718, 5.591, 17.012], [1.464, 7.374, 17.243], [3.025, 6.517, 12.638], [2.362, 3.314, 15.149], [0.317, 1.485, 18.702], [0.382, 0.897, 16.664], [7.387, 7.166, 19.768], [3.802, 4.223, 13.973], [9.59, 8.234, 14.804], [4.186, 2.067, 15.694], [4.641, 5.761, 17.208], [6.696, 2.001, 14.706], [6.779, 8.717, 16.023], [6.049, 2.135, 17.427], [9.894, 6.533, 18.876], [9.525, 4.139, 14.364], [6.134, 5.214, 13.204], [9.692, 8.937, 12.734], [9.992, 6.078, 15.491], [7.595, 7.586, 14.649]]}, "structure_after_r2SCAN": {"cell_angstrom": [10.5, 10.5, 30.0], "elements": "O Si O O O Si Si Si Si O O Si O O O O Si O O O O O O Si O Si O O O O O Si O O O O Si O O Si O O Si O Si Si O O O Si Si Si Si O Si Si O Si O O O Si Si O O O O O O O O O O Hf O O O Hf Hf Hf O O O Hf O O O O Hf Hf Hf Hf O Hf Hf O O O O O Hf Hf O O O Hf Hf Hf O O O O O O O Hf O O O O O O O Hf O O Hf Hf Hf O O Hf O O O O Hf O O O O O O Hf O O Zr O Bi Zr O Bi O O Bi O Zr O Zr O O Bi O O O O", "tags": "1001110111111100000110001101011101111010101110000101000111010000011100012222111221212111111121221122212122212222111211122112121221112211221122121111111111111111111111", "positions_angstrom": [[6.782, 9.387, 11.799], [4.524, 10.298, 6.08], [1.972, 4.996, 6.626], [3.583, 0.161, 10.082], [2.042, 5.369, 11.215], [5.796, 2.652, 15.8], [3.104, 3.962, 7.196], [9.017, 4.908, 10.296], [5.755, 8.333, 11.119], [0.809, 8.396, 10.597], [7.695, 4.613, 11.195], [0.702, 9.07, 12.081], [3.823, 1.312, 12.303], [6.078, 1.1, 10.758], [4.598, 0.019, 7.718], [3.506, 0.895, 5.417], [0.924, 6.164, 7.091], [7.426, 4.479, 6.473], [9.435, 8.549, 8.79], [1.724, 2.602, 11.589], [8.502, 0.169, 10.049], [1.912, 10.171, 7.021], [0.801, 6.593, 8.66], [9.848, 1.529, 6.424], [10.194, 4.073, 11.037], [5.147, 5.122, 14.344], [3.828, 8.836, 5.856], [7.991, 1.097, 12.525], [4.62, 3.964, 6.529], [5.86, 7.544, 17.286], [4.976, 5.007, 10.869], [10.375, 7.517, 9.618], [3.237, 8.404, 8.374], [5.78, 4.318, 15.669], [1.011, 4.322, 13.369], [4.354, 8.109, 11.882], [2.197, 1.358, 12.537], [7.57, 10.186, 7.673], [5.09, 10.026, 16.005], [2.565, 8.672, 6.9], [1.486, 8.067, 13.113], [9.697, 3.078, 6.831], [8.018, 1.235, 14.138], [6.624, 6.969, 11.07], [6.382, 5.471, 11.547], [2.15, 1.126, 6.3], [9.974, 0.565, 7.737], [9.91, 5.659, 6.707], [6.497, 2.114, 7.06], [4.654, 4.146, 9.536], [7.138, 0.727, 6.49], [7.4, 0.281, 11.256], [8.919, 4.444, 7.179], [8.658, 4.427, 8.797], [4.135, 9.626, 9.003], [4.483, 1.311, 10.819], [5.434, 8.867, 9.62], [1.179, 4.118, 11.715], [6.092, 4.233, 8.675], [2.011, 10.103, 16.949], [2.488, 2.455, 7.196], [8.942, 10.105, 8.555], [6.124, 3.7, 7.132], [1.508, 7.546, 6.417], [8.492, 1.073, 5.645], [9.336, 2.077, 14.569], [1.431, 10.521, 12.078], [9.403, 6.477, 10.395], [3.309, 4.565, 8.661], [6.03, 0.002, 5.544], [0.724, 1.404, 5.567], [4.267, 2.666, 9.996], [3.626, 2.927, 22.603], [5.376, 4.044, 22.884], [0.13, 5.454, 22.402], [5.37, 5.415, 24.353], [7.037, 9.707, 18.764], [7.262, 0.396, 20.362], [6.949, 5.524, 20.277], [7.129, 1.461, 23.994], [7.127, 0.204, 22.412], [5.616, 1.572, 20.26], [1.875, 0.164, 24.366], [3.729, 0.573, 16.881], [7.124, 8.178, 22.595], [5.333, 9.56, 20.818], [2.064, 9.557, 20.64], [1.924, 1.674, 14.112], [2.038, 8.523, 18.626], [3.671, 0.395, 20.34], [0.155, 5.486, 20.176], [1.895, 2.888, 18.922], [3.615, 5.455, 22.403], [5.284, 3.105, 18.979], [8.88, 4.043, 22.887], [8.873, 5.417, 24.354], [2.079, 2.239, 16.816], [5.38, 4.185, 20.771], [8.882, 0.165, 24.364], [5.377, 0.165, 24.367], [5.374, 9.295, 22.894], [3.467, 5.734, 20.277], [3.623, 0.203, 22.41], [3.764, 7.045, 18.599], [0.129, 2.928, 22.605], [3.62, 6.706, 23.988], [1.877, 4.045, 22.891], [0.081, 0.45, 20.253], [0.128, 0.205, 22.406], [0.123, 8.179, 22.598], [5.38, 2.608, 24.414], [1.869, 7.858, 24.418], [0.166, 9.452, 18.83], [5.217, 6.759, 20.608], [3.706, 1.743, 18.67], [3.628, 1.458, 23.994], [8.808, 4.698, 20.664], [1.877, 4.279, 20.727], [6.149, 4.938, 18.432], [1.879, 2.607, 24.421], [5.374, 7.855, 24.416], [3.617, 4.319, 18.727], [3.891, 9.661, 18.656], [7.122, 6.708, 23.983], [2.692, 5.121, 16.364], [7.119, 5.454, 22.398], [5.531, 8.243, 19.209], [8.875, 9.296, 22.89], [0.129, 1.456, 23.994], [7.964, 10.362, 14.971], [1.758, 6.85, 20.096], [8.878, 8.422, 18.768], [7.131, 2.929, 22.6], [8.87, 7.858, 24.415], [8.86, 1.495, 20.295], [0.622, 4.426, 18.523], [1.872, 9.296, 22.891], [3.622, 8.178, 22.604], [1.908, 1.587, 20.491], [4.774, 6.493, 15.117], [1.873, 5.416, 24.364], [8.878, 2.608, 24.421], [8.908, 9.459, 20.734], [0.122, 6.71, 23.988], [0.399, 3.837, 15.8], [8.541, 8.631, 16.876], [0.681, 5.733, 16.874], [1.503, 7.486, 17.086], [2.992, 6.687, 12.666], [2.374, 3.455, 15.053], [0.31, 1.624, 18.542], [0.363, 1.007, 16.493], [7.401, 7.306, 19.608], [3.834, 4.317, 13.874], [9.555, 8.359, 14.644], [4.233, 2.237, 15.662], [4.632, 5.897, 17.082], [6.723, 2.147, 14.606], [6.749, 8.84, 15.863], [6.18, 2.303, 17.333], [9.907, 6.667, 18.716], [9.535, 4.261, 14.24], [6.198, 5.299, 13.154], [9.685, 9.115, 12.605], [9.954, 6.208, 15.355], [7.549, 7.737, 14.468]]}, "run_times": ["melt and quench of 2 cells with the learned potential PET-MAD, 64 runs (166 atoms): 2,964 to 5,564 s each on 4 vCPUs (AMD EPYC).", "r²SCAN relaxation, 128 runs (166 atoms): 110 to 725 s each on 16 vCPUs (AMD EPYC, Intel Xeon).", "HSE06 single point, 4 runs (166 atoms): 494 to 808 s each on 16 vCPUs (AMD EPYC, Intel Xeon)."]}